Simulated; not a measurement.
{"formula": "Rb2PuBr4Cl2", "space_group": "C2/m", "property": "relaxed structure and formation energy", "method": {"name": "r²SCAN+U (U = 1 eV on Pu)", "program": "dft", "known_error": "On 18 oxides and halides of Np and Pu in our tests, each left out of the fit of its elements' energies, it missed measured formation enthalpies by 0.04 eV per atom on average, but, partly against estimated enthalpies, it put some halides 0.05 to 0.27 too low."}, "notes": ["A learned potential took the relaxation's first steps, and DFT finished it. No distortion of lower symmetry was looked for, except any that an order of spins or orbitals brings, so the crystal may be unstable against one.", "The values with spin–orbit coupling rest on a further run, with no atom moved and the spins started along c. All the others leave it out.", "The hull is built from a list of measured and predicted phases of these elements, in the same method. Most of those were relaxed by a learned potential and then loosely by DFT, which in a few left the potential's cell as it was.", "The energies of the metals with a U, and of O₂, F₂ and Cl₂, each have a shift that is fitted to measured formation enthalpies.", "The density takes Pu's mass number as 244.", "The formation energy is relative to bcc Rb, Pu's fitted energy, solid Br₂ and Cl₂'s fitted energy.", "Our list of phases has no other structure of this formula, so none was compared.", "The moments on plutonium are the spins alone, without the orbital moment, which opposes the spin and is usually as large or larger. The real moments on plutonium, and their order, may be quite different, or they may vanish.", "Plutonium has no stable isotope, so this crystal is radioactive.", "Its gap is called direct or indirect in the zone of the magnetic cell, which is twice as large as the crystal's primitive cell and folds its bands.", "The formation energy isn't corrected for spin–orbit coupling.", "In our tests on NpO₂ and PuO₂, the gap in r²SCAN+U was 0.9 to 1.4 eV too narrow (against the measured gaps in McCleskey et al., J. Appl. Phys. 113, 013515, 2013).", "r²SCAN+U can choose the wrong magnetic order, or give one to a crystal that really has none."], "caution": "Some of these results are doubtful; see the notes after them.", "values": {"formation_energy_eV_per_atom": -1.954, "energy_above_hull_meV_per_atom": 8, "band_gap_eV": 1.46, "gap_is_direct": false, "least_direct_gap_eV": 1.47, "density_g_per_cm3": 4.29, "volume_Å3_per_atom": 34.68, "magnetic_order": "antiferromagnetic", "kind_of_order_is_decided_in_this_method": true, "net_moment_μB_per_formula_unit": 0.0, "band_gap_with_spin_orbit_eV": 1.55, "dimensions_of_bonding": 3, "is_polar": false, "nearest_neighbours_Å": {"Pu–Cl": 2.59, "Pu–Br": 2.77, "Rb–Cl": 3.36}, "neighbours": {"Rb": "3 Cl (1 at 3.36 and 2 at 3.83 Å) and 8 Br at 3.68 to 3.95 Å", "Pu": "2 Cl at 2.59 Å and 4 Br at 2.77 Å [PuCl₂Br₄ octahedron]", "Br": "1 Pu at 2.77 Å and 4 Rb at 3.68 to 3.95 Å", "Cl": "1 Pu at 2.59 Å and 3 Rb (1 at 3.36 and 2 at 3.83 Å)"}, "lowest_mixture_of_other_formulas": [{"formula": "Rb2PuBr6", "space_group": "P4/mnc", "share_of_atoms": 0.556, "formation_energy_eV_per_atom": -1.839, "structure_is_by_analogy": true}, {"formula": "Rb2PuCl5", "space_group": "Pnma", "share_of_atoms": 0.296, "formation_energy_eV_per_atom": -2.41, "structure_is_from": "the Materials Project"}, {"formula": "RbBr3", "space_group": "Pnma", "share_of_atoms": 0.099, "formation_energy_eV_per_atom": -1.064, "structure_is_by_analogy": true}, {"formula": "PuCl3", "space_group": "P6_3/m", "share_of_atoms": 0.049, "formation_energy_eV_per_atom": -2.461, "structure_is_from": "the Materials Project"}], "energy_above_that_mixture_meV_per_atom": 8}, "structure": {"cell": {"a": 12.759, "b": 7.656, "c": 6.44, "beta": 97.14}, "sites": [["Rb", "4i", 0.3387, 0, 0.7206], ["Pu", "2a", 0, 0, 0], ["Br", "8j", 0.0979, 0.2555, 0.7886], ["Cl", "4i", 0.1558, 0, 0.2978]], "relaxed_in": "r²SCAN+U (U = 1 eV on Pu)", "before_relaxation": {"source": "a calculated one from the Alexandria database", "space_group": "C2/m", "cell": {"a": 13.003, "b": 7.833, "c": 6.637, "beta": 99.33}, "sites": [["Rb", "4i", 0.3306, 0, 0.7385], ["Pu", "2a", 0, 0, 0], ["Br", "8j", 0.0928, 0.253, 0.7993], ["Cl", "4i", 0.1605, 0, 0.2877]]}}, "notes_on_the_results": {"notes": ["Occupations of the f shells' natural orbitals, out of 1 for each spin, with U = 1 eV on Pu: Pu, majority 0.99 × 4, 0.22, 0.20, 0.11 and minority 0.11 × 2, 0.10, 0.04 × 2, 0.03, 0.00. These 5f orbitals are found without spin–orbit coupling, which would mix them, so the real states are combinations of them.", "The electrons with a U may settle in several states, and this is the lowest that a search found in this cell."]}, "run_times": {"relaxation_and_ground_state": ["The learned potential PET-OMat, first guess at the structure, which DFT may not use (9 atoms): 13 s on 4 vCPUs (AMD EPYC).", "r²SCAN+U single point, 11 runs (spin-polarised): from 37 s (9 atoms, 30 k-points, light settings) to 97 s (9 atoms, 30 k-points) on 4 vCPUs (Intel Xeon), summing to 9.4 min.", "r²SCAN+U single point, 5 runs (spin-polarised): from 21 s (18 atoms, 24 k-points, light settings) to 2.8 min (18 atoms, 96 k-points) on 16 vCPUs (Intel Xeon), summing to 5.7 min.", "r²SCAN+U search for the lowest filling of the orbitals, 2 runs (spin-polarised, light settings): 35 s (9 atoms, 9 k-points) and 40 s (18 atoms, 4 k-points) on 4 vCPUs (Intel Xeon).", "r²SCAN+U relaxation (9 atoms, 30 k-points, spin-polarised, 13 steps): 3.5 min on 16 vCPUs (Intel Xeon).", "r²SCAN+U single point with band energies, 4 runs (18 atoms, spin-polarised): from 28 s (12 k-points, bands at 13 k-points) to 2.0 min (96 k-points, bands at 15 k-points) on 16 vCPUs (Intel Xeon), summing to 5.9 min.", "r²SCAN+U+SOC single point with band energies (18 atoms, 12 k-points, bands at 13 k-points): 3.5 min on 16 vCPUs (Intel Xeon).", "Together these used 5.7 vCPU-hours."]}}